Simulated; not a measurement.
{"formula": "MgPd3", "space_group": "Pmmn", "property": "Bader charges", "method": {"name": "r²SCAN, with Bader's analysis of the density", "program": "our DFT code", "known_error": "In our tests on over 100 crystals, our DFT code's and VASP's mean charges of an element differed by 0.01 e in the median, and by about 0.3 e at most, in perchlorates, where our DFT code's match a calculation with all the electrons."}, "notes": ["Sites are numbered by element in the order of the structure's list, and are given only where an element's atoms differ by 0.05 e or more.", "A Bader charge is not an oxidation state: in a salt it's usually smaller, and in an alloy it also counts how the atoms share the space.", "Our own script averages the atoms' charges, and gives any maximum of the density on a bond between two like atoms of a non-metal or metalloid to those atoms.", "Electrons between the atoms, as in an electride, count as an atom's unless the density has a maximum there."], "caution": "The crystal's structure or ground state is in some doubt; see the notes after the results.", "structure": {"origin_choice": 2, "cell": {"a": 4.535, "b": 5.65, "c": 4.768}, "sites": [["Mg", "2a", 0.25, 0.25, 0.169], ["Pd", "2b", 0.25, 0.75, 0.1757], ["Pd", "4e", 0.25, 0.0012, 0.6725]], "relaxed_in": "r²SCAN", "starting_structure": "a calculated one from the Open Quantum Materials Database"}, "values": {"mean_charges_e": {"Mg": 1.61, "Pd": -0.54}, "charges_of_unlike_sites_e": {"Pd1": -0.5, "Pd2": -0.56}, "mean_basin_volumes_Å3": {"Mg": 5.4, "Pd": 18.6}}, "ground_state": {"method": "r²SCAN", "program": "our DFT code", "energy_above_hull_meV_per_atom": 14, "magnetic_order": "none"}, "notes_on_the_results": {"notes": ["The remaining notes are on the crystal's structure and ground state.", "The crystal lies 14 meV per atom above another structure of this formula, one from the Materials Project in space group I4/mmm."]}, "run_times": {"this_property": ["Our DFT code, r²SCAN single point with Bader charges (8 atoms, 756 k-points): 51 s on 4 vCPUs (Intel Xeon)."]}}